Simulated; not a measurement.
{"formula": "YCrIn5", "space_group": "P4/mmm", "property": "magnetic ground state among collinear orders", "method": {"name": "r²SCAN", "program": "dft", "known_error": "On metals of V to Ni other than oxides and halides in our tests, it told rightly whether a magnet has a net moment or is an antiferromagnet in 82 of 96, made strong magnets' net moments 14% too large on average, and gave moments to 13 of 22 that have no magnetic order. Its competing phases and elements may have used any of our builds. Put on one zero, their energies agreed within 0.13 meV per atom in nine of ten, but about one magnetic run in fifty ended in another state."}, "notes": ["The moments are spins alone, and a site's is that within a sphere whose radius is about 0.4 of its atom's shortest bond.", "Moments that are too large can reverse the polarisation's sign, as they do in iron.", "r²SCAN puts the magnetic metals Cr, Fe and Co too low in energy beside many of their compounds, so one that has been made can seem unstable, most of all where that element is among its competing phases.", "In our tests r²SCAN made most magnetic metals' net moments too large, a few by over half. A weak moment can be several times too large, and even a large one may not be real."], "caution": "Some of these results are doubtful; see the notes after them.", "structure": {"cell": {"a": 4.706, "c": 7.555}, "sites": [["Y", "1a", 0, 0, 0], ["Cr", "1b", 0, 0, 0.5], ["In", "1c", 0.5, 0.5, 0], ["In", "4i", 0, 0.5, 0.296]], "relaxed_in": "r²SCAN", "starting_structure": "a calculated one from the Alexandria database"}, "values": {"magnetic_order": "ferromagnetic", "kind_of_order_is_decided_in_this_method": true, "net_moment_μB_per_formula_unit": 3.52, "magnetisation_T": 0.25, "site_moments_μB": {"Y": -0.06, "Cr": 3.54}, "spin_polarisation_at_fermi_level_percent": -9, "list_of_orders": [{"order": "parallel spins", "energy_meV_per_magnetic_atom": 0}, {"order": "spins opposed in none of the Cr–Cr pairs at 4.71 Å and all at 7.55 Å", "energy_meV_per_magnetic_atom": 13.1}, {"order": "spins opposed in 1/4 of the Cr–Cr pairs at 4.71 Å and none at 7.55 Å", "energy_meV_per_magnetic_atom": 71}, {"order": "spins opposed in half of the Cr–Cr pairs at 4.71 Å and none at 7.55 Å", "energy_meV_per_magnetic_atom": 114}, {"order": "spins opposed in all of the Cr–Cr pairs at 4.71 Å and none at 7.55 Å", "energy_meV_per_magnetic_atom": 228}]}, "ground_state": {"method": "r²SCAN", "program": "dft", "energy_above_hull_meV_per_atom": 15}, "notes_on_the_results": {"notes": ["By their coarse meshes of k-points, the list's energies can be several meV off.", "The polarisation is averaged over about 0.1 eV, and is negative since it favours the minority spin.", "This is the lowest state found from seven collinear starts. The list's distances and energies, per Cr, are from rougher runs with fewer k-points, on the structure relaxed from parallel spins. With the two compared states relaxed and with the full k-points, the best other state lies 22 meV per Cr higher. The list leaves out further states, from +156 up."]}}